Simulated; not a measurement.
{"formula": "Y2MnSnO6", "space_group": "R3", "property": "lattice thermal conductivity", "of": {"temperature_K": 300}, "method": {"name": "the phonons' Boltzmann equation with three-phonon, four-phonon and isotope scattering but none by spins, and wave-like tunnelling between branches, on forces from r²SCAN+U", "program": "The DFT code, phono3py 4.13 and FourPhonon 1.3, with our own scripts for the force constants", "known_error": "In our test of r²SCAN near 300 K on 44 crystals that are bonded in three dimensions, it lay typically 13% above single crystals' measured values and 50% above polycrystals', and one in ten was off by a factor of 2. None of those was a metal or a magnet, or held hydrogen."}, "notes": ["The crystal is taken as perfectly ordered, and any mixing of its elements on one kind of site, as in a solid solution, would usually lower the conductivity, and greatly if their masses differ widely.", "The conductivity is a mean over directions, for the perfect lattice as it is at 0 K, whether or not that survives to this temperature.", "The force constants were fitted to the forces in 70 randomly displaced supercells, with Born charges found by perturbation theory with PBEsol+U, on the crystal as relaxed in that.", "The strongest bonds set the cubic forces' share, which says little of a loosely held atom.", "The carriers' medians are weighted by the heat that each mode carries, and that of the free path needn't be the product of the other two. These medians follow whichever modes still carry the heat, so more scattering can raise them.", "Branches are counted from the lowest at each wavevector.", "The phonons' mesh has 1,089 wavevectors, and a listed mode's share of the heat is that of all its equivalent wavevectors together. The modes nearest Γ also stand for the longer waves that the mesh misses, so their shares, and those of the lowest frequencies, depend on the mesh.", "Tunnelling between branches is in the conductivity, and is left out of the shares of the heat and of the medians. Tunnelling isn't calculated again for any figure in grains, with one isotope or without four-phonon scattering.", "The grains' walls are taken to scatter every phonon.", "The heat capacity and the diffusivity too are the vibrations' alone.", "Wavevectors q are in the reciprocal axes of the conventional cell.", "The values leave out spin–orbit coupling.", "The remaining notes are on the crystal's structure and ground state.", "In our tests on oxides of divalent Mn or Ni, the gap in r²SCAN with a U was mostly too narrow, by up to 1.8 eV.", "r²SCAN+U can choose the wrong magnetic order, or give one to a crystal that really has none."], "values": {"conductivity_W_per_m_K": 7.4, "conductivity_by_axis_W_per_m_K": {"a": 7.5, "b": 7.5, "c": 7.1}, "isotopically_pure_conductivity_W_per_m_K": 7.4, "conductivity_in_100_nm_grains_W_per_m_K": 4.5, "lattice_thermal_diffusivity_mm2_per_s": 2.9, "isochoric_heat_capacity_MJ_per_m3_K": 2.53, "heat_carriers": {"median_free_path_nm": 57, "median_speed_km_per_s": 3.0, "median_lifetime_ps": 15, "percent_of_heat_capacity_that_carries_half_the_heat": 0.67}, "frequency_below_which_heat_is_carried_cm-1": {"50%": 59, "90%": 158}, "percent_of_heat_by_frequency_cm-1": {"0 to 20": 3, "20 to 40": 19, "40 to 60": 30, "60 to 80": 15, "80 to 100": 12, "100 to 120": 5, "120 to 140": 4, "140 to 160": 3, "160 to 180": 3, "180 to 200": 2, "over 200": 4}, "percent_of_heat_by_branch": {"1": 22, "2": 35, "3": 26, "4": 2, "5": 3, "6": 3, "7 to 30": 9}, "modes_that_carry_the_most_heat": [{"branch": 3, "at": "q = (1/11, 0, 0)", "equivalent_wavevectors": 6, "frequency_cm-1": 42, "speed_km_per_s": 6.6, "lifetime_ps": 44, "percent_of_heat": 7.4}, {"branch": 2, "at": "q = (1/11, 0, 0)", "equivalent_wavevectors": 6, "frequency_cm-1": 21, "speed_km_per_s": 3.3, "lifetime_ps": 93, "percent_of_heat": 3.9}, {"branch": 2, "at": "q = (1/11, 0, 1/3)", "equivalent_wavevectors": 6, "frequency_cm-1": 32, "speed_km_per_s": 3.2, "lifetime_ps": 88, "percent_of_heat": 3.6}, {"branch": 1, "at": "q = (0, 1/11, 1/3)", "equivalent_wavevectors": 6, "frequency_cm-1": 32, "speed_km_per_s": 3.1, "lifetime_ps": 76, "percent_of_heat": 3.0}, {"branch": 3, "at": "q = (0, 0, 1/3)", "equivalent_wavevectors": 2, "frequency_cm-1": 43, "speed_km_per_s": 5.3, "lifetime_ps": 56, "percent_of_heat": 3.0}, {"branch": 2, "at": "q = (0, 1/11, 1/3)", "equivalent_wavevectors": 6, "frequency_cm-1": 33, "speed_km_per_s": 3.3, "lifetime_ps": 63, "percent_of_heat": 2.9}, {"branch": 1, "at": "q = (1/11, 0, 0)", "equivalent_wavevectors": 6, "frequency_cm-1": 19, "speed_km_per_s": 3.1, "lifetime_ps": 71, "percent_of_heat": 2.6}, {"branch": 3, "at": "q = (1/11, 0, 1/3)", "equivalent_wavevectors": 6, "frequency_cm-1": 59, "speed_km_per_s": 5.9, "lifetime_ps": 18, "percent_of_heat": 2.6}], "heat_capacity_weighted_anharmonic_linewidth_percent_of_frequency": 1.9, "cubic_forces_at_classical_thermal_displacements_percent_of_harmonic": 16, "four_phonon_percent_of_heat_carrying_phonons_scattering": 4, "tunnelling_percent_of_conductivity": 4}, "structure": {"cell": {"a": 5.591, "c": 14.543}, "sites": [["Y", "3a", 0, 0, 0], ["Y", "3a", 0, 0, 0.4978], ["Mn", "3a", 0, 0, 0.2219], ["Sn", "3a", 0, 0, 0.7124], ["O", "9b", 0.05, 0.3446, 0.7791], ["O", "9b", 0.0592, 0.689, 0.283]], "relaxed_in": "r²SCAN+U (U = 1.7 eV on Mn)", "starting_structure": "a calculated one from the Alexandria database"}, "ground_state": {"method": "r²SCAN+U", "program": "dft", "energy_above_hull_meV_per_atom": 59, "magnetic_order": "antiferromagnetic"}, "notes_on_the_results": {"notes": ["The forces are those of its antiferromagnetic order at 0 K. Its spins then have less symmetry than the crystal, so the fit averages the force constants over their domains, and misses the harmonic forces by 0.4%. Heat that the spins carry is left out, and so is their scattering of phonons. In our test at 300 K, MnF₂, MnO and MnTe, and NiO and Fe₂O₃ with a U, came out at 0.7 to 1.4 times their measured conductivities, but Cr₂O₃ at 3.4 times.", "The conductivity would be 4% higher without four-phonon scattering, and unchanged in the relaxation-time approximation.", "Our own correction for the longest sound waves, which phono3py's mesh samples poorly, gives 14% of the conductivity.", "A separate calculation of its harmonic spectrum, by frozen waves, found no imaginary mode at its own wavevectors."]}, "run_times": {"this_property": ["Drawing of randomly displaced supercells: 2 s on 4 vCPUs (Intel Xeon).", "r²SCAN+U single point, 74 runs (spin-polarised): from 48 s (60 atoms, 6 k-points) to 5.0 min (100 atoms, 2×2×2 k-mesh) on 16 vCPUs, summing to 2.6 h.", "PBEsol+U single point (20 atoms, 36 k-points, spin-polarised): 44 s on 4 vCPUs (Intel Xeon).", "PBEsol+U single point (20 atoms, 150 k-points, spin-polarised): 79 s on 16 vCPUs (AMD EPYC).", "PBEsol+U relaxation (20 atoms, 36 k-points, spin-polarised, 7 steps): 2.0 min on 16 vCPUs (AMD EPYC).", "PBEsol+U single point with band energies, 2 runs (20 atoms, 150 k-points, spin-polarised): 72 s (bands at 7 k-points) and 2.5 min (bands at 146 k-points) on 16 vCPUs (AMD EPYC).", "PBEsol+U DFPT permittivity and Born charges with their ground state (20 atoms, 60 k-points, 144-point k-mesh for the field's response in a reduced basis, spin-polarised): 7.6 min on 16 vCPUs (AMD EPYC).", "phono3py and FourPhonon, phonon Boltzmann transport with three-phonon scattering and randomly sampled four-phonon processes, after a fit of force constants to given forces (10 atoms, 1,089 three-phonon q-points): 6.2 min on 16 vCPUs (AMD EPYC).", "Together these used 47 vCPU-hours."]}}